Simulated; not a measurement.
{"formula": "LaIrO5", "space_group": "P-1", "property": "Bader charges", "method": {"name": "r²SCAN, with Bader's analysis of the density", "program": "our DFT code", "known_error": "In our tests on over 100 crystals, our DFT code's and VASP's mean charges of an element differed by 0.01 e in the median, and by about 0.3 e at most, in perchlorates, where our DFT code's match a calculation with all the electrons."}, "notes": ["Sites are numbered by element in the order of the structure's list, and are given only where an element's atoms differ by 0.05 e or more.", "A Bader charge is not an oxidation state: in a salt it's usually smaller, and in an alloy it also counts how the atoms share the space.", "Our own script averages the atoms' charges, and gives any maximum of the density on a bond between two like atoms of a non-metal or metalloid to those atoms.", "Electrons between the atoms, as in an electride, count as an atom's unless the density has a maximum there.", "The values leave out spin–orbit coupling.", "The remaining notes are on the crystal's structure and ground state.", "Without a U, r²SCAN can turn an insulating oxide or halide with moments into a metal.", "r²SCAN can give a metal moments that are too large, or that the real one lacks, and can choose the wrong order."], "caution": "The crystal's structure or ground state is in some doubt; see the notes after the results.", "values": {"mean_charges_e": {"La": 2.25, "Ir": 2.46, "O": -0.94}, "charges_of_unlike_sites_e": {"O1": -0.97, "O2": -0.84, "O3": -0.86, "O4": -1.0, "O5": -1.04}, "mean_basin_volumes_Å3": {"La": 18.5, "Ir": 10.4, "O": 14.9}}, "structure": {"cell": {"a": 5.615, "b": 5.684, "c": 7.522, "alpha": 69.73, "beta": 70.06, "gamma": 71.66}, "sites": [["La", "2i", 0.4409, 0.5568, 0.2487], ["Ir", "1a", 0, 0, 0], ["Ir", "1b", 0, 0, 0.5], ["O", "2i", 0.0112, 0.8665, 0.2823], ["O", "2i", 0.2059, 0.2188, 0.336], ["O", "2i", 0.2488, 0.1767, 0.9385], ["O", "2i", 0.2614, 0.7058, 0.9625], ["O", "2i", 0.2987, 0.7325, 0.5323]], "relaxed_in": "r²SCAN", "starting_structure": "a calculated one from the Alexandria database"}, "ground_state": {"method": "r²SCAN", "program": "our DFT code", "energy_above_hull_meV_per_atom": 147, "magnetic_order": "antiferromagnetic", "kind_of_order_is_decided_in_this_method": false}, "notes_on_the_results": {"notes": ["The remaining notes are on the crystal's structure and ground state.", "The crystal's relaxation began in space group C2/c with 14 atoms in the primitive cell, and didn't keep that symmetry.", "The magnetic order is undecided, since the lowest states are too close to rank with confidence.", "Against the structure on which the magnetic orders were first compared, the lowest one's relaxation strains the crystal by up to 2.5% and shifts atoms by up to 0.52 Å.", "The ground state leaves out spin–orbit coupling, which is strong on Ir, and can change or remove the moments, and with them the order and any gap.", "A further run with spin–orbit coupling ended with markedly other moments than the ground state's, which may or may not be the coupling's doing."]}, "run_times": {"this_property": ["Our DFT code, r²SCAN single point with Bader charges (28 atoms, 240 k-points, spin-polarised): 3.3 min on 16 vCPUs (AMD EPYC)."]}}